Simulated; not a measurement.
{"formula": "AgAu4Zn", "space_group": "C2/m", "property": "Bader charges", "method": {"name": "r²SCAN, with Bader's analysis of the density", "program": "our DFT code", "known_error": "In our tests on over 100 crystals, our DFT code's and VASP's mean charges of an element differed by 0.01 e in the median, and by about 0.3 e at most, in perchlorates, where our DFT code's match a calculation with all the electrons."}, "notes": ["A Bader charge is not an oxidation state: in a salt it's usually smaller, and in an alloy it also counts how the atoms share the space.", "Our own script averages the atoms' charges, and gives any maximum of the density on a bond between two like atoms of a non-metal or metalloid to those atoms.", "Electrons between the atoms, as in an electride, count as an atom's unless the density has a maximum there.", "The values leave out spin–orbit coupling."], "values": {"mean_charges_e": {"Ag": 0.22, "Au": -0.22, "Zn": 0.66}, "mean_basin_volumes_Å3": {"Ag": 15.3, "Au": 18.6, "Zn": 11.9}}, "structure": {"cell": {"a": 4.944, "b": 8.824, "c": 4.909, "beta": 108.34}, "sites": [["Ag", "2a", 0, 0, 0], ["Au", "4g", 0, 0.339, 0], ["Au", "4h", 0, 0.1645, 0.5], ["Zn", "2d", 0, 0.5, 0.5]], "relaxed_in": "r²SCAN", "starting_structure": "a calculated one from the Alexandria database"}, "ground_state": {"method": "r²SCAN", "program": "our DFT code", "energy_above_hull_meV_per_atom": 28, "magnetic_order": "none"}, "run_times": {"this_property": ["Our DFT code, r²SCAN single point with Bader charges (6 atoms, 840 k-points): 29 s on 4 vCPUs (AMD EPYC)."]}}